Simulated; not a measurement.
{"formula": "Au3GaSn", "space_group": "C2/m", "property": "orbital make-up of the electronic states", "method": {"name": "r²SCAN, with Löwdin's projections of the states", "program": "our DFT code", "known_error": "In our tests on 61 crystals, our DFT code and VASP agreed within 0.05 eV on a centre and 1 point on a share nine times in ten, but another choice of orbitals often changes a share by 10 to 60% of itself, and typically moves a centre by 0.1 eV, or by 0.3 for an early metal's d and 0.7 for a metal's p."}, "notes": ["Our DFT code projects the states on free atoms' orbitals, made orthogonal by Löwdin's method, and our own script averages over energy, so counts and shares are approximate.", "A shell's centre is the mean energy of the middle 80% of its filled states, over all its element's atoms, and its marks are the means around their 10% and 90% points. Its count includes its share of the bonds, so a formally empty shell has one too.", "Energies are from the Fermi level, and states are counted down to −12 eV, or −17 for Ga 4s, Ga 4p, Sn 5s and Sn 5p. A shell may have gaps between its marks, so its centre is a mean and needn't be a level. Weight in a distant band can pull a mark far out, and the centre too.", "Densities of states are of both spins, and are converged to about 5%, except beside narrow peaks and in dips. Those at the Fermi level are averaged over about 0.1 eV, so beside a steep edge they take in its tail.", "The rest of the states lies in shells that aren't named, such as most elements' outer s, or in no orbital, as between the atoms. Most metals' empty p shells aren't projected on, so their neighbours' counts and shares take in part of that weight.", "These states are calculated without spin–orbit coupling, which would split Au 5d and Sn 5p."], "structure": {"cell": {"a": 13.639, "b": 3.805, "c": 9.119, "beta": 121.45}, "sites": [["Au", "4i", 0.1032, 0, 0.4734], ["Au", "4i", 0.2354, 0, 0.2959], ["Au", "4i", 0.3856, 0, 0.9898], ["Ga", "4i", 0.4131, 0, 0.7267], ["Sn", "4i", 0.1354, 0, 0.8035]], "relaxed_in": "r²SCAN", "starting_structure": "a calculated one from the Alexandria database"}, "values": {"filled_shells": {"Au 5d": {"electrons_per_atom": 9.6, "centre_eV": -4.94, "lower_mark_eV": -6.4, "upper_mark_eV": -3.3}, "Ga 4s": {"electrons_per_atom": 1.4, "centre_eV": -6.67, "lower_mark_eV": -9.6, "upper_mark_eV": -1.3}, "Ga 4p": {"electrons_per_atom": 2.3, "centre_eV": -4.07, "lower_mark_eV": -7.7, "upper_mark_eV": -0.7}, "Sn 5s": {"electrons_per_atom": 1.6, "centre_eV": -7.21, "lower_mark_eV": -10.0, "upper_mark_eV": -1.6}, "Sn 5p": {"electrons_per_atom": 2.6, "centre_eV": -3.79, "lower_mark_eV": -7.4, "upper_mark_eV": -0.6}}, "states_at_the_fermi_level_per_eV_per_atom": 0.32, "mean_states_per_eV_per_atom_in_ranges_from_the_fermi_level": {"−1.5 to 0 eV": 0.31, "−0.3 to 0 eV": 0.32, "0 to 0.3 eV": 0.33, "0 to 1.5 eV": 0.35}, "shares_at_the_fermi_level_percent": {"Sn 5p": 26, "Ga 4p": 21, "Au 5d": 16, "Ga 4s": 7, "Sn 5s": 6, "the rest": 23}, "states_at_the_fermi_level_per_eV_per_atom_of_its_element": {"Au 5d": 0.087, "Ga 4s": 0.12, "Ga 4p": 0.33, "Sn 5s": 0.1, "Sn 5p": 0.41}}, "ground_state": {"method": "r²SCAN", "program": "our DFT code", "energy_above_hull_meV_per_atom": 44, "magnetic_order": "none"}, "notes_on_the_results": {"notes": ["Within 1.5 eV of the Fermi level the density of states, per eV and atom and averaged over about 0.1 eV, is highest (0.37) at +0.65 eV. Within 1.5 eV of the Fermi level it is lowest (0.29) at −0.60 eV."]}, "run_times": {"this_property": ["Our DFT code, r²SCAN single point with density of states (10 atoms, 10×10×10 k-mesh, 19×19×19 k-mesh for the density of states): 3.5 min on 16 vCPUs (AMD EPYC)."]}}